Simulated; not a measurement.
{"formula": "NbSbF10", "space_group": "P-1", "property": "phonon spectrum", "method": {"name": "harmonic phonons by finite displacements in r²SCAN+rVV10", "program": "The DFT code for the forces and phonopy 4.13 for the interpolation, with our own scripts for the force constants and sums", "known_error": "In our tests of r²SCAN on insulators without moments, the highest optical frequency at Γ, without any longitudinal shift, was typically 1.3% from the measured one (91 crystals) and the entropy at 298 K 1.2% (62), with nine in ten within about 6 and 4%, but one soft polar mode was 30% too low."}, "notes": ["The force constants are from frozen waves at 8 distinct wavevectors, on a superlattice that is at least 11 Å across.", "The LO–TO splitting is from Born charges and ε∞ found by perturbation theory with r²SCAN.", "The optical frequencies at Γ are without the shift of the longitudinal modes.", "The sums over the modes are given whether or not the crystal survives to each temperature, and leave out anharmonicity and thermal expansion.", "An instability between the calculated wavevectors could be missed, as could a weak one to a uniform strain.", "The Debye temperature is that of a Debye spectrum with the same mean frequency, and can lie far from the usual one, which rests on the sound waves.", "The dispersion's lines are in the reciprocal axes of the conventional cell, and run from Γ up to the wave that doubles the primitive cell. A point with * is interpolated, which is least sure for the lowest branches, and can make a real mode imaginary. At ζ = 0 the longitudinal modes have their shift for that direction.", "Wavevectors q are in the reciprocal axes of the conventional cell.", "The values leave out spin–orbit coupling.", "The remaining notes are on the crystal's structure and ground state.", "The gap of a halide in r²SCAN+rVV10 is typically 25 to 35% too narrow, by our tests."], "caution": "Some of these results are doubtful; see the notes after them.", "values": {"has_imaginary_modes": false, "highest_frequency_cm-1": 780, "optical_frequencies_at_gamma_cm-1": [39, 44, 49, 56, 59, 62, 71, 74, 80, 88, 100, 112, 115, 133, 138, 140, 144, 144, 149, 156, 174, 177, 177, 180, 186, 188, 194, 198, 203, 210, 212, 221, 227, 229, 235, 243, 250, 261, 265, 269, 281, 283, 284, 295, 300, 309, 309, 322, 324, 490, 490, 540, 546, 633, 636, 663, 664, 681, 682, 689, 692, 694, 696, 714, 734, 734, 751, 761, 770], "highest_longitudinal_frequency_at_gamma_cm-1": 780, "frequencies_at_zone_boundary_cm-1": {"q = (0, 1/2, 0)": [22, 28, 33, 40, 55, 55, 58, 64, 72, 75, 80, 82, 96, 105, 109, 110, 121, 134, 139, 141, 146, 148, 157, 167, 170, 176, 183, 192, 194, 197, 201, 205, 214, 214, 223, 225, 239, 239, 254, 255, 268, 270, 271, 278, 280, 284, 300, 300, 310, 310, 322, 324, 489, 490, 542, 564, 637, 640, 664, 670, 680, 685, 691, 691, 699, 717, 719, 734, 734, 747, 767, 777], "q = (0, 0, 1/2)": [24, 29, 30, 34, 42, 42, 52, 63, 65, 71, 76, 77, 90, 100, 108, 118, 130, 135, 137, 141, 147, 156, 161, 172, 176, 178, 183, 186, 187, 191, 200, 201, 210, 215, 221, 229, 231, 244, 246, 253, 259, 264, 274, 280, 285, 287, 296, 300, 303, 312, 327, 329, 490, 490, 541, 547, 633, 637, 663, 664, 681, 682, 687, 691, 701, 705, 734, 734, 751, 755, 769, 772], "q = (0, 1/2, 1/2)": [26, 32, 41, 45, 47, 51, 55, 65, 78, 79, 80, 84, 94, 107, 108, 109, 121, 131, 133, 136, 146, 154, 161, 165, 172, 173, 178, 189, 196, 201, 204, 206, 211, 211, 225, 228, 237, 240, 241, 256, 267, 271, 275, 278, 280, 285, 292, 304, 305, 310, 326, 326, 490, 490, 549, 554, 633, 642, 665, 667, 681, 683, 686, 694, 705, 720, 734, 734, 738, 740, 762, 778], "q = (1/2, 1/2, 0)": [37, 48, 50, 52, 54, 58, 63, 68, 73, 77, 81, 83, 91, 97, 112, 114, 127, 130, 137, 141, 152, 153, 158, 161, 179, 180, 183, 184, 194, 197, 204, 208, 215, 222, 223, 223, 231, 234, 244, 250, 255, 269, 276, 280, 290, 292, 299, 300, 306, 308, 322, 325, 508, 512, 535, 544, 631, 632, 665, 669, 683, 683, 690, 691, 695, 697, 720, 732, 750, 756, 764, 777], "q = (1/2, 0, 0)": [38, 45, 48, 52, 52, 56, 59, 62, 80, 81, 83, 94, 102, 104, 113, 119, 122, 129, 136, 141, 145, 147, 155, 156, 176, 181, 183, 186, 200, 201, 209, 214, 221, 222, 225, 228, 228, 236, 240, 247, 251, 264, 271, 279, 289, 296, 298, 298, 306, 309, 322, 325, 504, 510, 536, 545, 631, 632, 665, 669, 684, 686, 690, 690, 696, 697, 721, 736, 752, 758, 768, 771], "q = (1/2, 0, 1/2)": [42, 44, 52, 53, 55, 55, 60, 65, 74, 79, 80, 96, 103, 104, 116, 116, 125, 127, 137, 138, 140, 148, 156, 158, 173, 180, 183, 187, 196, 203, 209, 212, 220, 223, 225, 227, 233, 237, 242, 248, 250, 261, 275, 279, 290, 292, 298, 300, 307, 308, 320, 325, 506, 509, 538, 540, 631, 632, 667, 667, 683, 685, 688, 692, 696, 705, 719, 731, 754, 758, 765, 774], "q = (1/2, 1/2, 1/2)": [42, 43, 48, 52, 56, 61, 64, 68, 71, 77, 81, 88, 89, 97, 112, 114, 129, 130, 136, 139, 151, 152, 158, 160, 172, 180, 185, 188, 191, 200, 205, 209, 217, 220, 223, 224, 229, 238, 246, 248, 254, 269, 275, 280, 293, 294, 298, 299, 306, 308, 319, 326, 509, 511, 537, 539, 631, 632, 666, 668, 681, 684, 688, 689, 694, 702, 724, 730, 754, 756, 764, 775]}, "dispersion_cm-1": {"(ζ, 0, 0)": {"ζ = 0": [0, 0, 0, 39, 44, 49, 57, 59, 63, 71, 74, 80, 88, 100, 112, 117, 133, 138, 141, 144, 149, 149, 172, 177, 177, 180, 180, 188, 188, 194, 198, 209, 212, 221, 223, 227, 235, 237, 243, 250, 261, 265, 280, 281, 283, 291, 295, 300, 309, 309, 323, 324, 490, 515, 540, 547, 634, 636, 663, 670, 681, 687, 692, 692, 694, 696, 718, 734, 751, 761, 770, 771], "ζ = 1/4*": [23, 27, 40, 45, 48, 57, 58, 65, 71, 75, 79, 82, 95, 102, 114, 120, 129, 135, 139, 141, 143, 145, 160, 164, 177, 180, 182, 190, 194, 203, 206, 209, 212, 221, 225, 227, 233, 236, 245, 247, 254, 267, 273, 280, 288, 294, 296, 300, 308, 309, 323, 325, 496, 514, 538, 546, 633, 633, 664, 669, 682, 687, 690, 691, 695, 696, 719, 744, 746, 762, 763, 773], "ζ = 1/2": [38, 45, 48, 52, 52, 56, 59, 62, 80, 81, 83, 94, 102, 104, 113, 119, 122, 129, 136, 141, 145, 147, 155, 156, 176, 181, 183, 186, 200, 201, 209, 214, 221, 222, 225, 228, 228, 236, 240, 247, 251, 264, 271, 279, 289, 296, 298, 298, 306, 309, 322, 325, 504, 510, 536, 545, 631, 632, 665, 669, 684, 686, 690, 690, 696, 697, 721, 736, 752, 758, 768, 771]}, "(0, ζ, 0)": {"ζ = 0": [0, 0, 0, 39, 44, 49, 58, 59, 63, 71, 74, 81, 88, 101, 112, 115, 133, 138, 143, 144, 149, 150, 157, 176, 177, 180, 180, 188, 188, 194, 198, 208, 212, 218, 227, 229, 235, 236, 250, 254, 265, 265, 269, 281, 283, 285, 300, 304, 309, 310, 322, 324, 490, 490, 540, 563, 636, 642, 663, 671, 681, 685, 692, 692, 694, 714, 717, 734, 734, 751, 770, 777], "ζ = 1/4*": [14, 19, 28, 38, 51, 55, 57, 61, 68, 71, 75, 82, 93, 103, 111, 112, 126, 138, 141, 143, 147, 148, 158, 172, 174, 179, 184, 187, 190, 194, 198, 207, 215, 217, 224, 226, 237, 240, 249, 256, 266, 268, 270, 280, 281, 284, 299, 303, 309, 310, 322, 324, 489, 490, 541, 563, 636, 641, 664, 671, 680, 685, 691, 692, 696, 716, 717, 734, 734, 749, 768, 777], "ζ = 1/2": [22, 28, 33, 40, 55, 55, 58, 64, 72, 75, 80, 82, 96, 105, 109, 110, 121, 134, 139, 141, 146, 148, 157, 167, 170, 176, 183, 192, 194, 197, 201, 205, 214, 214, 223, 225, 239, 239, 254, 255, 268, 270, 271, 278, 280, 284, 300, 300, 310, 310, 322, 324, 489, 490, 542, 564, 637, 640, 664, 670, 680, 685, 691, 691, 699, 717, 719, 734, 734, 747, 767, 777]}, "(0, 0, ζ)": {"ζ = 0": [0, 0, 0, 39, 44, 49, 59, 59, 65, 71, 74, 80, 88, 100, 112, 115, 133, 138, 141, 144, 145, 149, 156, 176, 177, 177, 180, 186, 188, 194, 198, 203, 211, 212, 222, 227, 235, 243, 247, 250, 262, 265, 270, 281, 283, 290, 295, 300, 309, 310, 324, 329, 490, 490, 540, 548, 634, 636, 663, 665, 681, 681, 692, 694, 696, 705, 734, 734, 751, 755, 770, 771], "ζ = 1/4*": [13, 17, 23, 40, 41, 46, 55, 62, 66, 70, 74, 80, 89, 100, 109, 117, 132, 136, 138, 142, 146, 153, 159, 173, 176, 179, 182, 185, 187, 194, 196, 203, 211, 214, 221, 228, 233, 244, 247, 251, 260, 264, 271, 281, 284, 289, 295, 300, 305, 311, 325, 329, 490, 490, 541, 547, 633, 637, 663, 665, 681, 682, 689, 692, 699, 705, 734, 734, 751, 755, 769, 771], "ζ = 1/2": [24, 29, 30, 34, 42, 42, 52, 63, 65, 71, 76, 77, 90, 100, 108, 118, 130, 135, 137, 141, 147, 156, 161, 172, 176, 178, 183, 186, 187, 191, 200, 201, 210, 215, 221, 229, 231, 244, 246, 253, 259, 264, 274, 280, 285, 287, 296, 300, 303, 312, 327, 329, 490, 490, 541, 547, 633, 637, 663, 664, 681, 682, 687, 691, 701, 705, 734, 734, 751, 755, 769, 772]}}, "density_of_states": {"bin_width_cm-1": 40, "percent_of_modes": [3, 12, 8, 9, 10, 11, 8, 9, 3, 0, 0, 0, 3, 3, 0, 3, 3, 9, 5, 3]}, "mean_frequency_cm-1": 312, "mean_frequency_by_element_cm-1": {"Nb": 259, "Sb": 245, "F": 325}, "debye_temperature_of_the_mean_frequency_K": 599, "widest_gap_cm-1": 160, "branch_groups": [{"branches": 50, "range_cm-1": [0, 312], "kinetic_energy_percent": {"F": 81}}, {"branches": 2, "range_cm-1": [319, 329], "kinetic_energy_percent": {"F": 95}}, {"branches": 2, "range_cm-1": [489, 518], "kinetic_energy_percent": {"F": 98}}, {"branches": 2, "range_cm-1": [535, 564], "kinetic_energy_percent": {"F": 97}}, {"branches": 2, "range_cm-1": [631, 645], "kinetic_energy_percent": {"F": 95}}, {"branches": 14, "range_cm-1": [663, 780], "kinetic_energy_percent": {"F": 83}}], "zero_point_energy_meV_per_atom": 58.1, "vibrational_free_energy_meV_per_atom": {"50 K": 57, "100 K": 54, "200 K": 40, "298 K": 17, "600 K": -90, "1000 K": -289}, "vibrational_entropy_J_per_K_mol_atoms": {"50 K": 3.4, "100 K": 9.0, "200 K": 18.6, "298 K": 26.0, "600 K": 41.2, "1000 K": 53.4}, "isochoric_heat_capacity_J_per_K_mol_atoms": {"50 K": 5.3, "100 K": 10.9, "200 K": 16.8, "298 K": 19.9, "600 K": 23.3, "1000 K": 24.3}, "isochoric_specific_heat_at_298_K_J_per_g_K": 0.59, "mean_on_site_force_constant_N_per_m": {"Nb": 757, "Sb": 810, "F": 178}, "rms_displacement_along_one_axis_at_298_K_Å": {"Nb": 0.13, "Sb": 0.129, "F": 0.172}, "rms_displacement_along_one_axis_at_0_K_Å": {"Nb": 0.043, "Sb": 0.04, "F": 0.072}, "rms_displacement_by_axis_at_298_K_Å": {"Nb": {"a": 0.116, "b": 0.132, "c": 0.143}, "Sb": {"a": 0.118, "b": 0.129, "c": 0.139}, "F": {"a": 0.164, "b": 0.173, "c": 0.178}}}, "structure": {"cell": {"a": 5.526, "b": 7.083, "c": 9.166, "alpha": 87.47, "beta": 74.67, "gamma": 79.65}, "sites": [["Nb", "2i", 0.1697, 0.3588, 0.2123], ["Sb", "2i", 0.4712, 0.2316, 0.6876], ["F", "2i", 0.0309, 0.1828, 0.1393], ["F", "2i", 0.0438, 0.3344, 0.417], ["F", "2i", 0.2099, 0.4644, 0.7411], ["F", "2i", 0.2139, 0.0956, 0.6862], ["F", "2i", 0.2018, 0.5356, 0.0567], ["F", "2i", 0.2581, 0.9749, 0.3565], ["F", "2i", 0.2931, 0.5946, 0.3039], ["F", "2i", 0.435, 0.1971, 0.8955], ["F", "2i", 0.4837, 0.7017, 0.5155], ["F", "2i", 0.499, 0.7568, 0.8206]], "relaxed_in": "r²SCAN+rVV10", "starting_structure": "a calculated one from the Open Quantum Materials Database"}, "ground_state": {"method": "r²SCAN+rVV10", "program": "dft", "energy_above_hull_meV_per_atom": 0, "magnetic_order": "none"}, "notes_on_the_results": {"notes": ["The zone's boundary is listed only where a wave doubles the cell. The softest mode there has 47% of its kinetic energy on F, 28% on Nb and 24% on Sb, and moves the atoms mostly along c. F moves furthest.", "The displacements are rough, since they rest on long waves that slide layers, chains or molecules past one another."]}, "run_times": {"this_property": ["r²SCAN+rVV10 single point, 334 runs: from 8 s (24 atoms, 32 k-points) to 57 s (48 atoms, 16 k-points) on 16 vCPUs (Intel Xeon), summing to 2.4 h.", "r²SCAN DFPT permittivity and Born charges with their ground state (24 atoms, 32 k-points, further k-points of its own for the field's response): 29 s on 16 vCPUs (Intel Xeon).", "phonopy, phonon spectrum and thermal properties from given force constants (24 atoms): 34 s on 4 vCPUs (Intel Xeon).", "phonopy, phonon density of states from given force constants (24 atoms): 13 s on 4 vCPUs (Intel Xeon).", "phonopy, phonon dispersion from given force constants (24 atoms): 2 s on 4 vCPUs (Intel Xeon).", "Together these used 39 vCPU-hours."]}}